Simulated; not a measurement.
{"formula": "Al11O15N", "space_group": "P1", "property": "spin–orbit splittings at the band edges", "method": {"name": "r²SCAN with spin–orbit coupling", "program": "dft", "known_error": "In our tests on 11 semiconductors with no atom heavier than tellurium, r²SCAN's split-off energies were typically 5% under the measured ones (in Carrier and Wei, arXiv:cond-mat/0403409), while its gaps are usually too narrow, and its spin splittings have had only one test against measurement (Sakano et al., arXiv:1205.3005)."}, "notes": ["The bands, and so the gap, were made self-consistent with spin–orbit coupling, with no atom moved.", "But for a few atoms, the crystal's cell is nearly 2 copies of a smaller one. The smaller cell's bands and phonon branches are folded into this one's zone, so a gap may be direct, or a state or mode lie at Γ, only by that folding.", "The remaining notes are on the crystal's structure and ground state.", "The gap in r²SCAN is typically 20 to 30% too narrow, by our tests."], "values": {"r²SCAN_gap_without_the_coupling_eV": 5.05, "r²SCAN_gap_with_the_coupling_eV": 5.05, "valence_top_at": "Γ", "conduction_bottom_at": "Γ", "valence_spin_splitting_meV": 0, "valence_spin_splitting_coefficient_α_eV_Å": "under 0.05", "conduction_spin_splitting_meV": 0, "conduction_spin_splitting_coefficient_α_eV_Å": "under 0.05"}, "structure": {"cell": {"a": 5.58, "b": 5.642, "c": 7.872, "alpha": 89.84, "beta": 88.85, "gamma": 89.77}, "sites": [["Al", "1a", 0, 0, 0], ["Al", "1a", 0.0009, 0.4875, 0.0002], ["Al", "1a", 0.0144, 0.2455, 0.6168], ["Al", "1a", 0.031, 0.7396, 0.3555], ["Al", "1a", 0.2668, 0.2421, 0.2383], ["Al", "1a", 0.2721, 0.7498, 0.7372], ["Al", "1a", 0.5007, 0.745, 0.1191], ["Al", "1a", 0.5196, 0.2359, 0.8568], ["Al", "1a", 0.5342, 0.002, 0.4845], ["Al", "1a", 0.5327, 0.4884, 0.4743], ["Al", "1a", 0.7596, 0.7499, 0.7381], ["O", "1a", 0.0163, 0.9745, 0.7453], ["O", "1a", 0.0171, 0.5157, 0.7461], ["O", "1a", 0.0349, 0.4869, 0.2279], ["O", "1a", 0.0364, 0.9951, 0.2283], ["O", "1a", 0.2419, 0.7405, 0.9781], ["O", "1a", 0.2483, 0.2436, 0.9927], ["O", "1a", 0.2811, 0.2466, 0.4818], ["O", "1a", 0.283, 0.7342, 0.4968], ["O", "1a", 0.4969, 0.4889, 0.245], ["O", "1a", 0.4974, 0.9958, 0.2508], ["O", "1a", 0.516, 0.5079, 0.7297], ["O", "1a", 0.753, 0.2488, 0.4988], ["O", "1a", 0.7619, 0.7383, 0.4897], ["O", "1a", 0.7753, 0.7425, 0.9853], ["O", "1a", 0.7877, 0.2458, 0.972], ["N", "1a", 0.5149, 0.9736, 0.727]], "relaxed_in": "r²SCAN", "starting_structure": "a calculated one from the Materials Project"}, "ground_state": {"method": "r²SCAN", "program": "dft", "energy_above_hull_meV_per_atom": 53, "magnetic_order": "none"}, "notes_on_the_results": {"notes": ["Without the coupling, neither edge is a threefold level that lies clear of the other bands, so no split-off energy is given.", "Spins at the valence edge: the band's two branches lie within 1 meV of each other. Near Γ they have no splitting that is linear in k, or one with a coefficient under 0.05 eV Å.", "Spins at the conduction edge: the band's two branches lie within 1 meV of each other. Near Γ they have no splitting that is linear in k, or one with a coefficient under 0.05 eV Å."]}, "run_times": {"this_property": ["r²SCAN+SOC single point with band energies (27 atoms, 36 k-points, with a search for the band edges over many further k-points): 5.6 min on 16 vCPUs (AMD EPYC)."]}}